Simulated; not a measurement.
{"film": "amorphous In–Sc oxide (In:Sc = 5:1)", "defect": "an oxygen vacancy", "series": "Oxygen vacancies in amorphous In–Sc oxide (In:Sc = 5:1), from site to site", "method": "Plane-wave PAW DFT in our DFT code, at the one k-point (¼, ¼, ¼) and at the film's own fixed lattice. r²SCAN found the structures, with the middle of a smooth cutoff at 330 eV in the searches and then at 540 eV. HSE06, DD-PBE0 and HISS are single points at those structures, at 510 eV. DD-PBE0 has 1/ε∞ = 0.246 of exact exchange, by the film's calculated ε∞, and HISS is a double range-separated hybrid. An even number of electrons was relaxed without spin, and then tested for a lower magnetic state in r²SCAN, but in the hybrids only at saddles with a narrow gap. \"HSE06, relaxed\" is no single point, but has each structure converged again in HSE06. At each charge DFT relaxed starting structures about the site, and for a full shell that stayed there a learned potential proposed more. The lowest form at the site was taken, which needn't be the lowest in the cell. Where hops were searched, it then settled, step by step, into any lower minimum that it reaches with its electrons kept, either over less than 0.2 eV or, if that minimum is no hop away, by a way no higher than its lowest hop. Values are for the settled form unless they say otherwise. A vacancy lies at that O site of the perfect film which is left over when all O are matched to those by the least movement, so it can move while trapped electrons stay on some of the same metals. An ionised one often settles at another site, and its main level then includes that move. Annealing, which wasn't done, would let an ionised one find lower sites and the glass close up further about it, and so raise its levels. Where no other start held two electrons, some moved metals or an O by 1 to 3 Å to make room for them, and how fast such a form arises is unknown. A formation energy has the Fermi level at the conduction edge, counts O from ½O₂ and H from ½H₂ at rest, and has Kumagai and Oba's correction for a charge's images. A level (q/q′) is the Fermi level at which those charges tie. Levels are counted from the same method's conduction edge in the perfect cell, with its atoms at rest, so a negative one is in the gap and a positive one in the band. That edge is at Γ, from a 2×2×2 mesh. Electrons that spread over more than a quarter of the atoms are the band's, and give no value. Atoms' shares and charges, lengths and harmonic wavenumbers are r²SCAN's. A free energy adds the ideal gas and three modes for each atom that comes or goes, and no other change in the film's vibrations or edges. To see whether the glass itself had relaxed, each full shell's form was undone, with any missing O put back in the best of up to 25 holes. A form one hop away wasn't, and may include such a gain. It's the end of one of the lowest few hops, and others may end lower. A metal counts as bonded to O and to H within 2.65 and 2.45 Å for In and 2.7 and 2.5 Å for Sc. A bond to O is broken or made if it passes that by 0.15 Å on both sides. Coordinates are in Å from the O, the vacant site, the H or the middle of two H.", "film's_making": "The film is modelled by 6 cubic and periodic cells of 150 atoms, with no surface and no hydrogen of their own. They're fully oxidised (In at +3, Sc at +3), so no cation dopes them, and they have no carriers. A learned potential cooled each from a melt, at 30 K/ps from 1,900 to 700 K, at no pressure. Its cations began mixed at random, and cells so small can't show whether they would separate. 2 more of this film's cells were dropped for beginning to crystallise. r²SCAN relaxed the cells to zero pressure, though a cube keeps a shear stress, mostly of 1 to 2 GPa, and aged them: it put a vacancy (neutral, and +2) or a proton at each O, or a hydride beside each metal atom, relaxed, undid that and relaxed again, and kept forms that were over 0.04 eV lower with no O–O or metal–metal bond. A wider search can still find lower ones. A sputtered or ALD film isn't made so, and its structure may differ.", "known_errors": "A random sample of defects was repeated, across some tens of amorphous oxides of In or Sn with various other cations. At the same structures, 34 r²SCAN levels differed in VASP by 0.03 eV, and 70 formation energies by 0.05 (root mean squares; 2 and 4% of the gap). From each method's conduction edge, 136 levels lay on average 0.53 eV higher in r²SCAN than in the RPA with G₀W₀'s edge, and 0.38 higher in HSE06 (20 and 14% of G₀W₀'s gap). DD-PBE0's and HISS's differed from the RPA's by 2 and 4% of it (root mean squares), though their gaps are 19 and 23% wider. None of those was a one-electron level, or that of a hydroxyl's own search. The following tests are of the same methods in amorphous In–Ga–Zn oxides, and not in this film. At 34 sites r²SCAN's search was repeated with twice the effort and another seed. Of their 60 forms, 49 kept their energy within 0.05 eV. Seven came out lower, by up to 0.4 eV (about 30% of r²SCAN's gap), and four higher, by up to 0.75. Forms in five compositions were relaxed again in cells eight times as large, in r²SCAN at the lower cutoff and with no new search. Some bare vacancies then gave their electrons to the band, and fell by 0.4 to 1.5 eV (30% of r²SCAN's gap or more), so the small cell can hold forms that a film wouldn't. They were all three neutral ones whose filled level lay within 0.3 eV of the conduction edge, three of 13 from there to 0.7, and seven of nine at +1 within 0.6, but none of 13 deeper forms. With electrons kept at the defect, 39 levels moved by 0.05 eV (root mean square; 4% of that gap), and 81 formation energies by 0.06, but 20 others, in which more than five atoms move over 0.5 Å, by 0.18 (15%). Where the ionised vacancy barely stays at its site, how far it settles depends on the search. ", "lab_check": "Nothing that this method gives for defects in this film has been checked against measurements. Against six measured amorphous oxides with Sn or Mg, HSE06's gaps were on average 31% too narrow, and HISS's and DD-PBE0's 12 and 15% off (root mean squares). What follows is of the same method in oxides of In, Ga and Zn alone. We found no measured thermodynamic level or formation energy of this defect in an amorphous film, so those and their trends with composition are unchecked. In crystalline ZnO, each method makes the vacancy deep, with no stable +1 charge, as is observed. Its filled level's depth there was 32% (1.0 eV) less than its absorption peak's energy in HSE06, which misses our bar of 0.8 eV, and 9 to 11% less in DD-PBE0 and HISS. With no bar set, 53 neutral vacancies' filled levels in amorphous InGaZnO₄ were compared with the mean optical depths of states in two sorts of transistor, which were put down to vacancies only by comparison with DFT. On average HSE06's were 17 and 31% too shallow, DD-PBE0's 36 and 13% too deep, and HISS's within 15%. HSE06's gap of amorphous InGaZnO₄ is 21% under measured ones, and DD-PBE0's and HISS's are 8 to 9% over.", "cell": {"atoms": "In50 Sc10 O90", "side_Å": 12.51, "film's_density_g/cm³": 6.45}, "site": "cell 2, site 112 (In3Sc), an O that was chosen at random, apart from its cell's others, but its defect then led to a lower form of the cell, in which it needn't be a typical one", "that_O_in_the_perfect_film": {"its_metals_(and_how_many_O_each_has)": "In at 2.17 Å (5 O), In at 2.18 Å (6 O), In at 2.19 Å (5 O), Sc at 2.36 Å (7 O)", "Bader_charge_e": -1.31, "electron's_potential_energy_over_the_mean_at_O_eV": -0.05, "atoms_within_3.5_Å_xyz": "O 0.00 0.00 0.00; In 0.74 0.15 -2.04; In -2.04 -0.69 0.38; In 0.58 1.96 0.78; Sc 1.07 -1.44 1.53; O 2.15 0.63 1.37; O -0.98 -2.29 1.26; O 1.32 -2.67 -0.19; O -1.07 1.01 -2.67; O 1.20 2.23 -1.84; O -2.10 -0.11 2.47; O -3.11 0.97 -0.28; O -2.11 -2.20 -1.21; O -0.95 3.17 -0.10"}, "cell's_gap_eV": {"r²SCAN": 1.65, "HSE06": 2.54, "DD-PBE0": 3.21, "HISS": 3.4, "HSE06, relaxed": 2.6}, "calculated_static_permittivity_in_the_correction": 18.0, "charges": [{"charge": "+2", "starting_structures": "30, of which 3 went to another place or bonding", "film's_change": {"furthest_move": "O by 0.60 Å", "move_over_0.5_Å": "1 O", "bonds_broken": "1 In–O"}, "atoms_within_3.5_Å_xyz": "O 1.87 0.46 0.88; In 0.67 2.14 0.86; In -2.35 -0.84 0.48; Sc 1.25 -1.62 1.64; O -0.91 -2.15 1.22; In 0.94 0.31 -2.46; O 1.25 -2.65 -0.23; O -1.01 0.99 -2.62; O 1.23 2.29 -1.83; O -3.09 0.92 -0.29; O -0.92 3.13 -0.07; O -2.15 -0.11 2.48; O -2.17 -2.20 -1.19", "formation_energy_eV": {"r²SCAN": 3.65, "HSE06": 3.68, "DD-PBE0": 4.3, "HISS": 4.7, "HSE06, relaxed": 3.72}, "of_which_the_images'_correction_in_r²SCAN_eV": 0.3, "a_lower_form_one_hop_away": {"hop": "the vacancy moves", "barrier_in_r²SCAN_eV": 0.67, "formation_energy_eV": {"r²SCAN": 2.79, "HSE06": 2.92, "DD-PBE0": 3.53, "HISS": 4.04, "HSE06, relaxed": 2.97}}}, {"charge": "+1", "starting_structures": "6, of which 6 gave electrons to the conduction band", "no_form": "r²SCAN found none here, and the hybrids weren't tried."}, {"charge": "0", "starting_structures": "36, of which 3 gave electrons to the conduction band", "trapped_electrons": {"of_the_highest_filled_level": "In with 4 O has 23% (and gains 0.76 e), In with 4 O has 9% (and gains 0.28 e), In with 5 O has 7% (and gains 0.19 e)", "closest_of_those_metals": "In–In at 3.10 Å, against 3.75 in the perfect film"}, "film's_change": {"furthest_move": "In by 0.67 Å", "move_over_0.5_Å": "1 In", "bonds_broken": "1 In–O"}, "atoms_within_3.5_Å_xyz": "In -1.46 -0.34 0.27; In 0.55 1.96 0.77; In 0.78 0.23 -2.25; O 2.07 0.55 1.28; O -0.83 -2.18 1.25; Sc 1.28 -1.63 1.68; O 1.31 -2.65 -0.20; O -1.09 1.05 -2.68; O -2.03 -0.08 2.42; O 1.19 2.28 -1.87; O -2.11 -2.12 -1.12; O -3.10 0.89 -0.29; O -0.98 3.19 -0.11", "trapped_electrons'_Kohn–Sham_level_eV": {"r²SCAN": -0.71, "HSE06": -1.2, "DD-PBE0": -1.84, "HISS": -1.66, "HSE06, relaxed": -1.27}, "formation_energy_eV": {"r²SCAN": 4.1, "HSE06": 3.87, "DD-PBE0": 3.89, "HISS": 4.39, "HSE06, relaxed": 3.87}}], "level_(+2/0)_from_the_conduction_edge_eV": {"r²SCAN": 0.23, "HSE06": 0.1, "DD-PBE0": -0.2, "HISS": -0.15, "HSE06, relaxed": 0.07}, "that_level_with_the_lower_forms_one_hop_away_eV": {"r²SCAN": 0.66, "HSE06": 0.48, "DD-PBE0": 0.18, "HISS": 0.18, "HSE06, relaxed": 0.45}, "stable_charge_at_the_conduction_edge,_before_any_hop": {"r²SCAN": "+2", "HSE06": "+2", "DD-PBE0": "0", "HISS": "0", "HSE06, relaxed": "+2"}, "those_methods_agree_on_it": false, "notes": ["Adding this defect and undoing it lowered the cell by 0.72 eV in r²SCAN, so the search began again from the lower cell, in which the chosen O may have moved, and all values are counted from that.", "At charge 0, r²SCAN's search found a way under 0.2 eV high on which it gives electrons to the conduction band.", "In DD-PBE0 and HISS, the other charge is the stable one after that hop."], "note_on_the_runs": "A run of rough relaxations has up to four, with the time of all and the steps of the longest.", "run_times": ["rough r²SCAN relaxations of a search, in our DFT code, 107 runs (149 to 150 atoms): 64 to 1,917 s each on 4 vCPUs (AMD EPYC, AMD EPYC 9755, Intel Xeon).", "relaxations with a learned potential, and not DFT, 8 runs (149 atoms): 3 to 7 s each on one shared H100.", "r²SCAN relaxation and single point, in our DFT code, 6 runs (149 to 150 atoms): 187 to 289 s each on 8 vCPUs (AMD EPYC).", "single points in HSE06, DD-PBE0, HISS, with the search for lower states, in our DFT code, 3 runs (149 to 150 atoms): 39 to 57 s each on one H100.", "HSE06 relaxation and single point, in our DFT code, 3 runs (149 to 150 atoms): 20 to 26 s each on one H100.", "the molecule O₂ in each method, in our DFT code (2 atoms): 246 s on 8 vCPUs (AMD EPYC).", "r²SCAN force constants by finite differences, in our DFT code (150 atoms): 224 s on 8 vCPUs (AMD EPYC 9755).", "single points in r²SCAN, HSE06, DD-PBE0, HISS, with the search for lower states, in our DFT code (150 atoms): 106 s on one H100.", "single points in HSE06, with the search for lower states, in our DFT code (150 atoms): 32 s on one H100."]}